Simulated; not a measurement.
{"formula": "PdCrSbO6", "space_group": "P4_2nm", "property": "magnetic ordering temperature, exchange couplings and magnons", "method": {"name": "r²SCAN+U (U = 1 eV on Cr) fit to collinear orders' energies, with a classical Monte Carlo", "program": "The DFT code and UppASD 6.0.2", "known_error": "On oxides and fluorides with a U it was mostly too low, and came within a quarter of the measured ordering temperature for 7 of 9 in our first test but only 1 of 11 in a second, where it gave 0.1 to 2 times the measured one, and it was far too high for a ferromagnetic iodide."}, "notes": ["The couplings are from the energies of collinear orders, with the relaxed crystal held. 14 runs were made, in cells of up to 36 atoms. The k-meshes have 50 to 100 points.", "The magnons are from linear spin-wave theory without anisotropy.", "The Curie–Weiss temperature is much rougher than an ordering temperature, and can have the wrong sign where couplings compete.", "A coupling's neighbours are the number of such pairs that an atom of its first site has, on average.", "With the same couplings, quantum spins S would have mean-field and Curie–Weiss temperatures (S + 1)/S times as large as these classical ones.", "With a U the couplings and magnons may still be too strong. Classical spins order too low, which can hide that in the temperature.", "The values leave out spin–orbit coupling.", "The remaining notes are on the crystal's structure and ground state.", "In our tests on oxides, the gap in r²SCAN with a U missed measured ones by 0.5 eV on average, and was about as often too wide as too narrow.", "r²SCAN+U can choose the wrong magnetic order, or give one to a crystal that really has none."], "values": {"neel_temperature_K": 11, "mean_field_temperature_K": 16, "curie_weiss_temperature_K": -21, "model_keeps_the_order": true, "magnon_bandwidth_meV": 3.4, "fastest_magnon_speed_km_per_s": 1.3, "mean_spins_with_what_they_induce_μB": {"Cr": 3.0}, "chief_couplings": [{"pair": "Cr–Cr", "distance_Å": 4.57, "neighbours": 4, "spins": "opposed", "J_meV": -0.88}, {"pair": "Cr–Cr", "distance_Å": 5.64, "neighbours": 4, "spins": "opposed", "J_meV": -0.33}, {"pair": "Cr–Cr", "distance_Å": 5.64, "neighbours": 4, "spins": "parallel", "J_meV": 0.09}, {"pair": "Cr–Cr", "distance_Å": 6.47, "neighbours": 2, "spins": "parallel", "J_meV": -0.48}]}, "structure": {"cell": {"a": 4.572, "c": 9.241}, "sites": [["Pd", "2a", 0, 0, 0], ["Cr", "2a", 0, 0, 0.333], ["Sb", "2a", 0, 0, 0.6658], ["O", "4c", 0.1925, 0.1925, 0.1689], ["O", "4c", 0.1924, 0.1924, 0.4993], ["O", "4c", 0.1946, 0.1946, 0.8315]], "relaxed_in": "r²SCAN+U (U = 1 eV on Cr)", "starting_structure": "a calculated one from the Alexandria database"}, "ground_state": {"method": "r²SCAN+U", "program": "dft", "energy_above_hull_meV_per_atom": 7, "magnetic_order": "antiferromagnetic"}, "notes_on_the_results": {"notes": ["They are fitted to E = −Σ J e·e over pairs of unit vectors, so a positive J favours parallel spins. There are 5 couplings, out to 9.2 Å, which take in those of longer bonds. Of the couplings, 1 is too small to tell from none, and taken as none. The fit has no separate term for 4 bonds within that reach. The fit misses the energies by 0.03 meV per spin, where those energies span 4.8 meV per spin.", "All of one atom's couplings add up to: Cr +4.21 meV. In such a sum each counts as positive where it favours this order. In the model, parallel spins lie 4.8 meV per spin above this order, with the structure held.", "In the model this order is stable against every small turn, so no spiral, canting or other order lies lower."]}, "run_times": {"this_property": ["r²SCAN+U single point, 12 runs (36 atoms, spin-polarised): from 16 s (64 k-points) to 59 s (60 k-points) on 16 vCPUs (AMD EPYC), summing to 6.4 min.", "r²SCAN+U single point, 2 runs (18 atoms, 100 k-points, spin-polarised): 32 to 42 s each on 4 vCPUs (AMD EPYC).", "UppASD, classical Heisenberg Monte Carlo temperature scan with the model's ground state and spin waves (4 spins and 28 couplings per cell, supercells of some thousands of spins): 27 s on 16 vCPUs (AMD EPYC).", "Together these used 1.9 vCPU-hours."]}}